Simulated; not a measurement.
{"formula": "Co4Ni3Pt", "space_group": "Pmma", "property": "orbital make-up of the electronic states", "method": {"name": "r²SCAN, with Löwdin's projections of the states", "program": "our DFT code", "known_error": "In our tests on 61 crystals, our DFT code and VASP agreed within 0.05 eV on a centre and 1 point on a share nine times in ten, but another choice of orbitals often changes a share by 10 to 60% of itself, and typically moves a centre by 0.1 eV, or by 0.3 for an early metal's d and 0.7 for a metal's p."}, "notes": ["Our DFT code projects the states on free atoms' orbitals, made orthogonal by Löwdin's method, and our own script averages over energy, so counts and shares are approximate.", "A shell's centre is the mean energy of the middle 80% of its filled states, over all its element's atoms, and its marks are the means around their 10% and 90% points. Its count includes its share of the bonds, so a formally empty shell has one too.", "Energies are from the Fermi level, and states are counted down to −12 eV. A shell may have gaps between its marks, so its centre is a mean and needn't be a level. Weight in a distant band can pull a mark far out, and the centre too.", "Densities of states are of both spins, and are converged to about 5%, except beside narrow peaks and in dips. Those at the Fermi level are averaged over about 0.1 eV, so beside a steep edge they take in its tail.", "The rest of the states lies in shells that aren't named, such as most elements' outer s, or in no orbital, as between the atoms. Most metals' empty p shells aren't projected on, so their neighbours' counts and shares take in part of that weight.", "These states are calculated without spin–orbit coupling, which would split Pt 5d.", "The remaining notes are on the crystal's structure and ground state.", "r²SCAN puts the magnetic metals Cr, Fe and Co too low in energy beside many of their compounds, so one that has been made can seem unstable, most of all where that element is among its competing phases.", "r²SCAN can give a metal moments that are too large, or that the real one lacks, and can choose the wrong order."], "structure": {"cell": {"a": 8.193, "b": 4.999, "c": 4.441}, "sites": [["Co", "4g", 0, 0.24, 0], ["Co", "4k", 0.25, 0.2402, 0.3111], ["Ni", "2c", 0, 0, 0.5], ["Ni", "2e", 0.25, 0, 0.8136], ["Ni", "2f", 0.25, 0.5, 0.8333], ["Pt", "2d", 0, 0.5, 0.5]], "relaxed_in": "r²SCAN", "starting_structure": "a calculated one from the Alexandria database"}, "values": {"filled_shells": {"Co 3d": {"electrons_per_atom": 7.7, "centre_eV": -3.03, "lower_mark_eV": -5.2, "upper_mark_eV": -1.0}, "Ni 3d": {"electrons_per_atom": 8.8, "centre_eV": -2.36, "lower_mark_eV": -4.5, "upper_mark_eV": -1.0}, "Pt 5d": {"electrons_per_atom": 9.0, "centre_eV": -4.35, "lower_mark_eV": -6.1, "upper_mark_eV": -1.4}}, "states_at_the_fermi_level_per_eV_per_atom": 0.63, "mean_states_per_eV_per_atom_in_ranges_from_the_fermi_level": {"−1.5 to 0 eV": 1.17, "−0.3 to 0 eV": 0.61, "0 to 0.3 eV": 0.86, "0 to 1.5 eV": 0.98}, "shares_at_the_fermi_level_percent": {"Co 3d": 55, "Ni 3d": 27, "Pt 5d": 5, "the rest": 14}, "states_at_the_fermi_level_per_eV_per_atom_of_its_element": {"Co 3d": 0.69, "Ni 3d": 0.44, "Pt 5d": 0.23}}, "ground_state": {"method": "r²SCAN", "program": "our DFT code", "energy_above_hull_meV_per_atom": 27, "magnetic_order": "ferromagnetic"}, "notes_on_the_results": {"notes": ["Within 1.5 eV of the Fermi level the density of states, per eV and atom and averaged over about 0.1 eV, is highest (2.72) at the lower end of that range. Within 1.5 eV of the Fermi level it is lowest (0.35) at the upper end of that range."]}, "run_times": {"this_property": ["Our DFT code, r²SCAN single point with density of states (16 atoms, 280 k-points, 1,560-point k-mesh for the density of states, spin-polarised): 3.3 min on 16 vCPUs (Intel Xeon)."]}}